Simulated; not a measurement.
{"formula": "ZnO", "space_group": "P6_3mc", "property": "point defect", "of": {"defect": "F on O's site"}, "method": {"name": "DD-RSH-CAM supercell at one k-point, with the atoms relaxed from where r²SCAN left them after a search in PBEsol, and corrected for its size, with r²SCAN's changes of energy in a larger supercell of 140 atoms", "program": "VASP 6.6.1, with our DFT code for the band gap and the permittivities, and pydefect 0.10.1 for the correction", "known_error": "Seventeen donors' levels were 0.19 eV from measured ones on average, but the six deeper than 0.1 eV were 0.4 off and the worst 1.7; those tests had no larger supercell and no relaxation in the hybrid."}, "notes": ["Charges from +1 to −1 were calculated, in a supercell of 72 atoms whose images lie 9.7 Å apart. There, at one mean-value k-point, away from Γ, VASP relaxed nine defect structures with PBEsol, and then, with r²SCAN, the best at each charge that the defect held. A relaxation stops, often at its first step in the second functional, once it is predicted to gain under 4 meV more in the first or 8 meV in the second, and that gain is counted. One that runs out of steps may have up to 50 meV left. The size correction (after Kumagai and Oba) uses a static permittivity of 8.8 to 9.7 by axis.", "A DX centre isn't ruled out, since the search has missed that deep state of charge −1 in other such donors. Only the nearest neighbours are listed, so longer bonds may be left out.", "The remaining notes are on the crystal's structure and ground state.", "The gap of an oxide of Zn, Cd, In or tetravalent Sn in r²SCAN is often half the real one."], "caution": "Some of these results are doubtful; see the notes after them.", "values": {"host_band_gap_eV": 3.92, "stable_charges": [1, 0], "further_charges_may_be_stable": true, "transition_levels": [{"charges": "+1/0", "above_valence_band_eV": 3.89, "below_conduction_band_eV": 0.03, "kind": "shallow donor"}]}, "structure": {"cell": {"a": 3.235, "c": 5.212}, "sites": [["Zn", "2b", "1/3", "2/3", 0], ["O", "2b", "1/3", "2/3", 0.3795]], "relaxed_in": "r²SCAN", "starting_structure": "a measured one from the Crystallography Open Database"}, "ground_state": {"method": "r²SCAN", "program": "our DFT code", "energy_above_hull_meV_per_atom": 0, "magnetic_order": "none"}, "notes_on_the_results": {"notes": ["VASP then relaxed the perfect cell and two of the defect's structures in DD-RSH-CAM, on the same lattice. The perfect cell's atoms moved by up to 0.01 Å, which gained 0.01 eV, and the defect's structures were given the same moves beforehand. The valence-band top is the perfect cell's highest level, moved by r²SCAN's step from its k-point to the true top, and the gap of 3.9 eV is DD-RSH-CAM's by our DFT code. DD-RSH-CAM's share of exact exchange falls from 100% at short range to 23% at long range, which is the inverse of the crystal's electronic permittivity, and is half way between at 0.3 Å.", "With r²SCAN, VASP also relaxed the states that are stable or nearly so in a larger supercell, of 140 atoms whose images lie 12.4 Å apart, and corrected them likewise. That changed their energies by −0.02 eV at +1. DD-RSH-CAM wasn't run in that cell, and its energies at those charges are given the same changes.", "As the Fermi level rises through the gap, the defect's charge goes from +1 to 0. (+1/0) is shallow: no deeper state of its electron was found, and a hydrogen-like model with a calculated band mass of 0.2 free-electron masses binds it by roughly 0.034 eV. No negative state was found to be stable in the gap.", "Counting from the valence-band top, the study from r²SCAN's energies, in HSE06's gap of 2.5 eV, has (+1/0) shallow, about 0.034 eV from the conduction-band bottom by a hydrogen-like model.", "At a charge of +1, it has 4 Zn at 2.14 to 2.18 Å, where O had 4 Zn at 1.97 Å.", "In DD-RSH-CAM some of the charge is in a band at a charge of 0, so that state is left out.", "The defect's own relaxation in DD-RSH-CAM gained 0.01 eV at +1.", "These further numbers aren't settled. A state at a charge of 0 isn't counted, since some of the charge is in a band. If it is counted, then by DD-RSH-CAM's own states, at +1 and 0, (+1/0) lies 0.19 eV inside the conduction band. The energy of so spread an electron depends on the cell. At its one k-point, the perfect crystal's lowest empty level lies 0.91 eV above the conduction-band bottom, and the electron gains up to 0.43 eV by exchange with itself.", "A shallow level's depth isn't the hybrid's own, since the model takes its mass and permittivity from the study in r²SCAN. In our tests on nine oxides of Zn, Cd or main-group metals, DD-RSH-CAM's gap was always wider than the measured one, by 0.7 eV on average. So this gap may be too wide, and levels may lie nearer one edge or both than is given."]}, "run_times": {"this_property": ["Our DFT code, r²SCAN DFPT permittivity and Born charges with their ground state (4 atoms, 600 k-points, 600-point k-mesh for the density and further k-points of its own for the field's response): 21 s on 4 vCPUs (Intel Xeon).", "Our DFT code, RPA@r²SCAN dielectric matrix at one q-point with its ground state (4 atoms, 18 k-points, 424 empty bands, 150 eV screening cutoff): 4 s on 4 vCPUs (Intel Xeon).", "Our DFT code, DD-RSH-CAM single point (4 atoms, 405 k-points): 11 s on 16 vCPUs (Intel Xeon).", "Our DFT code, DD-RSH-CAM's screened stand-in single point with band energies (4 atoms, 405 k-points, bands at 1 k-point): 10 s on 16 vCPUs (Intel Xeon).", "Our DFT code, r²SCAN single point (4 atoms, 245 k-points): 4 s on 4 vCPUs (Intel Xeon Platinum 8488C).", "Our DFT code, HSE06 single point with band energies (4 atoms, 405 k-points, bands at 1 k-point): 16 s on 16 vCPUs (AMD EPYC).", "Our DFT code, r²SCAN single point with band energies (4 atoms, 486 k-points, bands at 4 k-points): 6 s on 4 vCPUs (Intel Xeon Platinum 8488C).", "Our DFT code, r²SCAN DFPT Γ-point phonons, permittivity and Born charges with their ground state (4 atoms, 600 k-points, 600-point k-mesh for the density and further k-points of its own for the field's response): 44 s on 4 vCPUs (Intel Xeon).", "pydefect, finite-size charge corrections, 10 runs: 2 to 3 s each on 4 vCPUs, summing to 27 s.", "Its runs, timed or not, include those on the perfect crystal, and the semilocal search for the defect's structures."]}}